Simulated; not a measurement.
{"formula": "Ca2LaNbO6", "space_group": "R3", "property": "point defect", "of": {"defect": "Ti on Nb's site"}, "method": {"name": "HSE06 supercell at one k-point, with the atoms held where r²SCAN left them after a search in PBEsol, and corrected for its size", "program": "VASP 6.6.1, with our DFT code for the band gap and the permittivities, and pydefect 0.10.1 for the correction", "known_error": "Only two deep acceptors' levels were checked, which were 0.06 and 0.13 eV deeper than measured; it binds localised holes less deeply than our study in r²SCAN, by up to 2 eV in the widest gaps."}, "notes": ["VASP then ran HSE06 on five of the defect's structures and on the perfect cell, with the atoms held. Those are the states that were stable in r²SCAN or might become so, with any other spin that lay lowest in PBEsol but that neither of the two could hold, and the hybrid hasn't tested any other charge. The valence-band top is the perfect cell's highest level, moved by r²SCAN's step from its k-point to the true top, and the gap of 5.3 eV is HSE06's by our DFT code.", "Where Ti has a partly filled d or f shell, its levels are less sure, since its structures and spins come from semilocal functionals, and a hybrid too can misplace such a shell.", "This Ti has no valence electron left to give once the defect's charge is −1, so at +1 the further holes are on the host's atoms. Only the nearest neighbours are listed, so longer bonds may be left out.", "In such a compound of Nb, HSE06's gap may be too wide as well as too narrow, and the levels' depths err with it.", "The remaining notes are on the crystal's structure and ground state.", "The crystal lies 60 meV per atom above another structure of this formula, one built by analogy with a form of Ca₂NdNbO₆, in space group Pc.", "In a wide-gap oxide of Ti, V, Nb, Ta, Mo or W, the gap in r²SCAN is typically 0 to 15% below the measured edge of absorption, by our tests."], "caution": "Some of these results are doubtful; see the notes after them.", "structure": {"cell": {"a": 5.771, "c": 14.967}, "sites": [["Ca", "3a", 0, 0, 0], ["Ca", "3a", 0, 0, 0.4956], ["La", "3a", 0, 0, 0.2241], ["Nb", "3a", 0, 0, 0.71], ["O", "9b", 0.0163, 0.3926, 0.4383], ["O", "9b", 0.066, 0.6712, 0.2839]], "relaxed_in": "r²SCAN", "starting_structure": "a calculated one from the Alexandria database"}, "values": {"host_band_gap_eV": 5.32, "stable_charges": null, "transition_levels": [{"charges": "+2/+1", "above_valence_band_eV": null, "below_conduction_band_eV": null}, {"charges": "+1/-1", "above_valence_band_eV": null, "below_conduction_band_eV": null}]}, "ground_state": {"method": "r²SCAN", "program": "our DFT code", "energy_above_hull_meV_per_atom": 60, "magnetic_order": "none"}, "notes_on_the_results": {"notes": ["Charges from +3 to −1 were calculated, in a supercell of 60 atoms whose images lie 10.1 Å apart. There, at one mean-value k-point, away from Γ, VASP relaxed 16 defect structures with PBEsol, and then, with r²SCAN, the best at each charge that the defect held. A relaxation stops, often at its first step in the second functional, once it is predicted to gain under 4 meV more in the first or 8 meV in the second, and that gain is counted. One that runs out of steps may have up to 50 meV left. The size correction (after Kumagai and Oba) uses a static permittivity of 21.", "The study in r²SCAN has these doubts. The closed shell at a charge of +1 came out unstable beside a stable open one, from whose structure it wasn't started. So a lower form or spin of it may have been missed, and its energy and levels aren't settled. By this method a hole also traps itself in the perfect crystal, by 0.74 eV, so no more than the rest of its depth binds it to the defect. The hybrid ran only on its structures, so a level beside a charge of +1 isn't settled here either.", "As the Fermi level rises through the gap, the defect's charge seems to go from +2 to +1, then −1. (+2/+1) isn't settled, and came out 0.83 eV above the valence-band top and 4.49 eV below the conduction-band bottom. (+1/−1) isn't settled, and came out 1.05 eV above the valence-band top and 4.27 eV below the conduction-band bottom. It takes more than one electron at once, but there the charge 0 lies 0.05 eV higher, so near that a negative U isn't shown.", "Counting from the valence-band top, the study from r²SCAN's energies, in the same gap, has (+2/0) unsettled at 0.62 eV; (0/−1) at 1.34 eV. That study's energy at a charge of 0 isn't plain r²SCAN's, whose self-interaction tends to spread a carrier. The trapped hole's energy is taken from its orbital, as calculated in the same structure without that carrier. Not all of that study's levels are settled.", "At a charge of −1, it has 6 O at 1.93 to 2.12 Å, where Nb had 6 O at 1.95 to 2.09 Å. At a charge of +1, it has 6 O at 1.86 to 2.09 Å, where Nb had 6 O at 1.95 to 2.09 Å, and lies 0.4 Å off the site, and 2 O atoms have moved 0.8 Å off their sites, and two O have formed a bond of 1.52 Å. At a charge of +2, with one unpaired electron and 91% of the atoms' spin on two O, it has 6 O at 1.82 to 2.21 Å, where Nb had 6 O at 1.95 to 2.09 Å, and lies 0.5 Å off the site, and one O atom has moved 1.0 Å off its site, and two O have formed a bond of 1.35 Å.", "At a charge of +2, HSE06 leaves a force of 1.1 eV/Å, net of any in the perfect cell, on an atom, so that state might gain up to some tenths of an eV by relaxing. With self-interaction taken out, the study in r²SCAN traps a hole 1.34 eV from the valence-band top, at a charge of 0. Methods can differ by half an eV or more on such a carrier, even on one structure."]}, "run_times": {"this_property": ["Our DFT code, r²SCAN single point (10 atoms, 4×4×4 k-mesh): 8 s on 4 vCPUs (AMD EPYC).", "Our DFT code, HSE06 single point with band energies (10 atoms, 50 k-points, bands at 6 k-points): 46 s on 16 vCPUs (AMD EPYC).", "Our DFT code, r²SCAN single point with band energies (10 atoms, 5×5×5 k-mesh, bands at 4 k-points): 9 s on 4 vCPUs (AMD EPYC).", "Our DFT code, r²SCAN DFPT Γ-point phonons, permittivity and Born charges with their ground state (10 atoms, 4×4×4 k-mesh, further k-points of its own for the field's response): 19 s on 16 vCPUs (AMD EPYC).", "pydefect, finite-size charge corrections, 28 runs: 2 to 3 s each on 4 vCPUs, summing to 59 s.", "Its runs, timed or not, include those on the perfect crystal, and the semilocal search for the defect's structures."]}}